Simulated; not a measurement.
{"formula": "La4RhPTe2", "space_group": "P2/m", "property": "relaxed structure and formation energy", "method": {"name": "r²SCAN+rVV10", "program": "dft"}, "notes": ["A learned potential took the relaxation's first steps, and DFT finished it. No distortion of lower symmetry was looked for, except any that an order of spins or orbitals brings, so the crystal may be unstable against one.", "The values with spin–orbit coupling rest on a further run, with no atom moved. All the others leave it out.", "The hull is built from a list of measured and predicted phases of these elements, in the same method. Most of those were relaxed by a learned potential and then loosely by DFT, which in a few left the potential's cell as it was.", "In our tests the cohesive energies of 22 transition metals missed by 0.4 eV per atom on average, and a compound carries its elements' errors in proportion.", "The states at the Fermi level are averaged over about 0.1 eV.", "A label such as La1 counts that element's sites, in the structure's order.", "Our list of phases has no other structure of this formula, so none was compared."], "values": {"formation_energy_eV_per_atom": -1.549, "energy_above_hull_meV_per_atom": 64, "cohesive_energy_eV_per_atom": 5.46, "band_gap_eV": 0.0, "states_at_fermi_level_per_eV_per_atom": 0.81, "unenhanced_sommerfeld_coefficient_mJ_per_K2_per_mol_of_atoms": 1.9, "density_g_per_cm3": 6.44, "volume_Å3_per_atom": 30.46, "magnetic_order": "none", "formation_energy_with_spin_orbit_eV_per_atom": -1.547, "band_gap_with_spin_orbit_eV": 0.0, "states_at_fermi_level_with_spin_orbit_per_eV_per_atom": 0.81, "dimensions_of_bonding": 3, "is_polar": false, "nearest_neighbours_Å": {"La–Rh": 2.85, "La–P": 2.96, "La–Te": 3.25}, "neighbours": {"La1": "1 Rh at 2.85 Å, 2 P at 3.01 Å, 3 Te (2 at 3.29 and 1 at 3.36 Å) and 2 La at 4.00 Å", "La2": "1 P at 2.96 Å, 2 Rh at 3.00 Å, 3 Te (1 at 3.25 and 2 at 3.29 Å) and 2 La at 4.00 Å", "Rh": "6 La (2 at 2.85 and 4 at 3.00 Å) [octahedron, angles 86 to 94°]", "P": "6 La (2 at 2.96 and 4 at 3.01 Å)", "Te1": "6 La (2 at 3.25 and 4 at 3.29 Å)", "Te2": "6 La (4 at 3.29 and 2 at 3.36 Å)"}, "lowest_mixture_of_other_formulas": [{"formula": "La2PTe", "space_group": "R-3m", "share_of_atoms": 0.375, "formation_energy_eV_per_atom": -1.913, "structure_is_from": "Alexandria"}, {"formula": "La6PTe5", "space_group": "C2/m", "share_of_atoms": 0.375, "formation_energy_eV_per_atom": -1.871, "structure_is_from": "Alexandria"}, {"formula": "LaRh", "space_group": "P6_3/mmc", "share_of_atoms": 0.25, "formation_energy_eV_per_atom": -0.777, "structure_is_from": "Alexandria"}], "energy_above_that_mixture_meV_per_atom": 64}, "structure": {"cell": {"a": 7.534, "b": 4.334, "c": 7.827, "beta": 107.56}, "sites": [["La", "2m", 0.2501, 0, 0.7902], ["La", "2n", 0.2399, 0.5, 0.2171], ["Rh", "1a", 0, 0, 0], ["P", "1e", 0.5, 0.5, 0], ["Te", "1f", 0, 0.5, 0.5], ["Te", "1g", 0.5, 0, 0.5]], "relaxed_in": "r²SCAN+rVV10", "before_relaxation": {"source": "a calculated one from the Alexandria database", "space_group": "P2/m", "cell": {"a": 7.58, "b": 4.336, "c": 7.856, "beta": 107.83}, "sites": [["La", "2m", 0.2548, 0, 0.7876], ["La", "2n", 0.2386, 0.5, 0.2151], ["Rh", "1a", 0, 0, 0], ["P", "1e", 0.5, 0.5, 0], ["Te", "1f", 0, 0.5, 0.5], ["Te", "1g", 0.5, 0, 0.5]]}}, "notes_on_the_results": {"notes": ["Through its 2 P and 3 Te, La1 shares edges with 8 La, and corners with 9 La (La–P/Te–La 81 to 180°). Through its 1 P and 3 Te, La2 shares edges with 5 La, and corners with 10 La (La–P/Te–La 81 to 180°). That count leaves out Rh.", "The formation energy is relative to double hcp La, fcc Rh, black P (measured enthalpies usually start from red P or else from white P, which lies higher) and trigonal Te.", "No lower state came from starting with parallel or opposed spins. The first, coarse run had moments, which died in the relaxation."], "on_the_method": {"known_error": "On compounds with a large volume per atom in our tests, it missed measured formation enthalpies by 0.06 eV per atom and volumes by 1.7% on average. Its competing phases and elements may have used any of our builds. Put on one zero, their energies agreed within 0.13 meV per atom in nine of ten, but about one magnetic run in fifty ended in another state."}}, "run_times": {"relaxation_and_ground_state": ["The learned potential PET-MAD, first guess at the structure, which DFT may not use (8 atoms): 15 s on 4 vCPUs (AMD EPYC).", "r²SCAN+rVV10 single point, 3 runs (8 atoms): from 11 s (128 k-points, light settings) to 20 s (36 k-points, spin-polarised) on 4 vCPUs (AMD EPYC), summing to 43 s.", "r²SCAN+rVV10 single point, 9 runs: from 9 s (8 atoms, 140 k-points, spin-polarised, light settings) to 41 s (16 atoms, 64 k-points, spin-polarised, light settings) on 16 vCPUs (AMD EPYC), summing to 3.0 min.", "r²SCAN+rVV10 relaxation, 2 runs (8 atoms, 144 k-points, spin-polarised, 6 steps): 30 to 32 s each on 16 vCPUs (AMD EPYC).", "r²SCAN+rVV10 single point with band energies (8 atoms, 200 k-points, bands at 272 k-points): 16 s on 16 vCPUs (AMD EPYC).", "r²SCAN+rVV10 single point with density of states (8 atoms, 80 k-points, 640-point k-mesh for the density of states): 13 s on 16 vCPUs (AMD EPYC).", "r²SCAN+rVV10+SOC single point with density of states (8 atoms, 80 k-points, 640-point k-mesh for the density of states): 46 s on 16 vCPUs (AMD EPYC).", "Together these used 89 vCPU-minutes."]}}